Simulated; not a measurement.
{"formula": "BiCuSe2", "space_group": "Pnma", "property": "Seebeck coefficient against doping and temperature", "of": {"carriers": "holes"}, "method": {"name": "Boltzmann equation at a constant relaxation time, on r²SCAN's bands with spin–orbit coupling and without rVV10", "program": "The DFT code and BoltzTraP2 26.3.1", "known_error": "In our tests on 18 doped crystals with gaps under 1 eV in r²SCAN, it missed 76 measured coefficients by 24 μV/K in the median, and nine in ten by under 100. Our checks add no k-points between the lines that a note describes, so a value can occasionally be off by several times what they show, above all where many bands cross near an edge, as in a supercell."}, "notes": ["The undoped values hang on the gap, and the coefficient above all on the assumption that electrons and holes have the same relaxation time. At 300 K they hold only for a perfect crystal, since a real one's defects can outnumber so few carriers.", "Each mass is that of one parabolic band with as many holes and the same conductivity or Seebeck coefficient. Those are of the holes alone, and count the undoped crystal's own among them.", "The values without an axis are for grains of all orientations side by side.", "While one sign of carrier conducts, the coefficient depends on how the relaxation time changes with energy, and not on its length. The second set of values has scattering in proportion to the density of states, which in doped crystals missed measurements by more, nearly always falling short, and sometimes had the wrong sign.", "Doping only moves the Fermi level in the static crystal's bands, which is crude at 10²¹ per cm³. Phonon drag and polarons are left out, and whether the crystal can be so doped or so heated isn't calculated.", "The remaining notes are on the crystal's structure and ground state.", "The ground state's band edges weren't searched for again with spin–orbit coupling, so its gap with that may be too wide. The ground state's two gaps alone don't show whether spin–orbit coupling has inverted the bands.", "r²SCAN+rVV10 puts Cu's and Ag's filled d levels too high, so such a compound's gap is typically 0.6 to 1.1 eV too narrow, and can close.", "With spin–orbit coupling a gap in r²SCAN+rVV10 is usually too narrow, unless the bands are inverted, so it needn't be nearer the real one than the gap without."], "caution": "Some of these results are doubtful; see the notes after them.", "structure": {"cell": {"a": 6.484, "b": 4.082, "c": 14.851}, "sites": [["Bi", "4c", 0.2299, 0.25, 0.0572], ["Cu", "4c", 0.2485, 0.25, 0.8289], ["Se", "4c", 0.1347, 0.25, 0.4002], ["Se", "4c", 0.3812, 0.25, 0.6774]], "relaxed_in": "r²SCAN+rVV10", "starting_structure": "a calculated one from the Open Quantum Materials Database"}, "values": {"net_doping_per_cm3": [1e+18, 1e+19, 1e+20, 1e+21], "seebeck_coefficient_microvolt_per_K": {"300 K": [597, 409, 219, 75], "600 K": [-180, 116, 300, 134], "900 K": [-134, -100, 173, 171]}, "seebeck_coefficient_with_scattering_by_density_of_states_microvolt_per_K": {"300 K": [529, 360, 179, 49], "600 K": [-208, 13, 250, 93], "900 K": [-131, -108, 116, 126]}, "seebeck_coefficient_by_axis_microvolt_per_K": {"a": {"300 K": [584, 396, 206, 63], "600 K": [-262, 25, 280, 122], "900 K": [-222, -195, 90, 158]}, "b": {"300 K": [615, 425, 235, 86], "600 K": [-38, 244, 322, 146], "900 K": [-6, 32, 256, 185]}, "c": {"300 K": [590, 405, 217, 69], "600 K": [-206, 75, 290, 124], "900 K": [-129, -99, 159, 158]}}, "conductivity_over_relaxation_time_1e18_per_ohm_m_s": {"300 K": [0.016, 0.16, 1.5, 15], "600 K": [0.29, 0.29, 1.5, 15], "900 K": [1.8, 1.8, 2.1, 15]}, "conductivity_over_relaxation_time_by_axis_1e18_per_ohm_m_s": {"a": {"300 K": [0.022, 0.21, 2.0, 16], "600 K": [0.43, 0.39, 1.8, 16], "900 K": [2.7, 2.6, 2.6, 15]}, "b": {"300 K": [0.018, 0.18, 1.8, 21], "600 K": [0.28, 0.33, 2.0, 22], "900 K": [1.8, 1.8, 2.8, 22]}, "c": {"300 K": [0.0086, 0.085, 0.81, 7.4], "600 K": [0.17, 0.16, 0.78, 7.2], "900 K": [0.94, 0.91, 1.0, 6.8]}}, "undoped_seebeck_coefficient_microvolt_per_K": {"300 K": -385, "600 K": -212, "900 K": -138}, "undoped_seebeck_coefficient_with_scattering_by_density_of_states_microvolt_per_K": {"300 K": -549, "600 K": -226, "900 K": -134}, "undoped_seebeck_coefficient_by_axis_microvolt_per_K": {"a": {"300 K": -417, "600 K": -290, "900 K": -224}, "b": {"300 K": -277, "600 K": -76, "900 K": -10}, "c": {"300 K": -466, "600 K": -234, "900 K": -132}}, "undoped_conductivity_over_relaxation_time_1e18_per_ohm_m_s": {"300 K": 0.0027, "600 K": 0.3, "900 K": 1.8}, "undoped_conductivity_over_relaxation_time_by_axis_1e18_per_ohm_m_s": {"a": {"300 K": 0.0038, "600 K": 0.45, "900 K": 2.8}, "b": {"300 K": 0.0025, "600 K": 0.28, "900 K": 1.8}, "c": {"300 K": 0.0018, "600 K": 0.18, "900 K": 0.95}}, "undoped_carriers_of_each_sign_per_cm3": {"300 K": 4.3e+16, "600 K": 6e+18, "900 K": 4.1e+19}, "fermi_level_below_the_valence_band_top_eV": {"300 K": [-0.12, -0.06, 0.01, 0.14], "600 K": [-0.2, -0.16, -0.05, 0.12], "900 K": [-0.2, -0.19, -0.11, 0.1]}, "conductivity_mass_in_electron_masses": {"300 K": [1.8, 1.8, 1.8, 1.9], "600 K": [1.9, 1.9, 1.9, 1.9], "900 K": [1.9, 1.9, 1.9, 1.9]}, "seebeck_mass_in_electron_masses": {"300 K": [2.4, 2.4, 2.4, 2.6], "600 K": [2.5, 2.5, 2.5, 2.6], "900 K": [2.5, 2.5, 2.5, 2.5]}, "highest_power_factor_over_relaxation_time_1e10_W_per_m_K2_s": {"300 K": 8.9, "600 K": 27, "900 K": 43}, "doping_at_that_power_factor_per_cm3": {"300 K": 4e+20, "600 K": 1e+21, "900 K": 1e+21}, "seebeck_coefficient_at_that_power_factor_microvolt_per_K": {"300 K": 125, "600 K": 134, "900 K": 171}, "gap_of_these_bands_eV": 0.37}, "ground_state": {"method": "r²SCAN+rVV10", "program": "dft", "energy_above_hull_meV_per_atom": 26, "magnetic_order": "none"}, "notes_on_the_results": {"notes": ["The undoped crystal's own electrons and holes change the coefficient by 10 μV/K or more up to 10¹⁹ per cm³ at 600 K and up to 10²⁰ at 900 K, and the second set's often at heavier doping and lower temperature too. Those values, of which some even have their sign reversed, hang on the gap, and on giving electrons and holes the same relaxation time. r²SCAN usually makes a gap too narrow.", "The bands have a gap of 0.37 eV, against a gap of 0.54 eV without spin–orbit coupling.", "The sums count the calculated bands' states within 1.2 eV of the band edges, with BoltzTraP2's limit on the Fermi function's argument (fd._FD_XMAX) set to 60. For the second set, our script finds the mean squared velocity at each energy in bins of 0.005 meV, on up to eight randomly shifted k-meshes.", "BoltzTraP2 interpolated the bands from 891 k-points that symmetry leaves distinct, and misses further points near the edges by about 1 meV. The crystal's lattice planes lie up to 14.9 Å apart, so each k-point near a band edge was put on a line of 16 across the zone, at right angles to those planes. As a check, the sums were repeated with lines of half as many, and with a Fourier series that is smoother from one line to the next, each time with other random shifts. That changes the given tables of Seebeck coefficients and conductivities by 5% or less, with a coefficient's size taken as at least 86 μV/K and at most 500.", "The highest power factor is sought among the dopings of 10¹⁷ to 10²¹ per cm³ that give the coefficient the carriers' own sign, and leave the Fermi level within 0.5 eV of the gap. At 600 and 900 K it is still rising at one of those limits.", "The remaining notes are on the crystal's structure and ground state.", "Learned potentials relaxed some other structures of this formula and put them higher, and DFT didn't calculate them, so one may still be lower."]}, "run_times": {"this_property": ["r²SCAN single point, 2 runs (16 atoms): 14 s (24 k-points) and 27 s (100 k-points) on 4 vCPUs (AMD EPYC).", "r²SCAN single point with band energies, 2 runs (16 atoms, 64 k-points): 12 s (bands at 27 k-points) and 23 s (bands at 95 k-points) on 16 vCPUs (AMD EPYC).", "r²SCAN single point with band energies (16 atoms, 64 k-points, bands at 6 k-points): 31 s on 4 vCPUs (AMD EPYC).", "r²SCAN+SOC single point with band energies, 4 runs (16 atoms, 48 k-points): from 51 s (bands at 81 k-points) to 1.8 min (bands at 80 k-points) on 16 vCPUs, summing to 5.2 min.", "r²SCAN+SOC single point with band energies, 4 runs (16 atoms, 48 k-points): from 1.9 min (bands at 152 k-points) to 4.5 min (bands at 153 k-points) on 16 vCPUs (Intel Xeon), summing to 14 min.", "BoltzTraP2, band interpolation and Boltzmann transport, 3 runs (16 atoms, 16 bands): from 13 s (467 irreducible k-points) to 35 s (891 irreducible k-points) on 4 vCPUs (AMD EPYC), summing to 81 s.", "Together these used 5.6 vCPU-hours."]}}